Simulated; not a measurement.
{"formula": "C20H14Br2O2", "space_group": "P-1", "property": "Bader charges", "method": {"name": "r²SCAN+rVV10, with Bader's analysis of the density", "program": "our DFT code", "known_error": "In our tests on over 100 crystals, our DFT code's and VASP's mean charges of an element differed by 0.01 e in the median, and by about 0.3 e at most, in perchlorates, where our DFT code's match a calculation with all the electrons."}, "notes": ["Sites are numbered by element in the order of the structure's list, and are given only where an element's atoms differ by 0.05 e or more.", "A Bader charge is not an oxidation state: in a salt it's usually smaller, and in an alloy it also counts how the atoms share the space.", "Our own script averages the atoms' charges, and gives any maximum of the density on a bond between two like atoms of a non-metal or metalloid to those atoms.", "The remaining notes are on the crystal's structure and ground state.", "In a crystal of molecules, the gap in r²SCAN+rVV10 was typically 35 to 45% narrower than by G₀W₀ in our tests."], "structure": {"cell": {"a": 6.925, "b": 10.999, "c": 10.963, "alpha": 75.78, "beta": 90.05, "gamma": 84.87}, "sites": [["C", "2i", -0.0009, 0.0402, 0.195], ["C", "2i", 0.0385, 0.1185, 0.0801], ["C", "2i", 0.0705, 0.4293, 0.6933], ["C", "2i", 0.0982, 0.4899, 0.7878], ["C", "2i", 0.1268, 0.8958, 0.3976], ["C", "2i", 0.1519, 0.9689, 0.271], ["C", "2i", 0.2183, 0.3075, 0.5463], ["C", "2i", 0.2292, 0.3636, 0.6518], ["C", "2i", 0.2269, 0.1295, 0.0379], ["C", "2i", 0.2795, 0.4875, 0.843], ["C", "2i", 0.2741, 0.8184, 0.4605], ["C", "2i", 0.2799, 0.7465, 0.5947], ["C", "2i", 0.341, 0.9766, 0.2262], ["C", "2i", 0.368, 0.2327, 0.5205], ["C", "2i", 0.379, 0.0578, 0.1123], ["C", "2i", 0.3817, 0.1732, 0.4124], ["C", "2i", 0.4116, 0.3586, 0.7097], ["C", "2i", 0.4372, 0.4211, 0.8033], ["C", "2i", 0.441, 0.788, 0.669], ["C", "2i", 0.4577, 0.799, 0.3918], ["H", "2i", -0.0111, 0.9083, 0.4422], ["H", "2i", 0.0719, 0.5677, 0.3493], ["H", "2i", 0.0881, 0.3293, 0.4868], ["H", "2i", 0.1482, 0.9672, 0.7726], ["H", "2i", 0.1397, 0.7577, 0.6383], ["H", "2i", 0.255, 0.1925, 0.9482], ["H", "2i", 0.2482, 0.1961, 0.3553], ["H", "2i", 0.2974, 0.5382, 0.9147], ["H", "2i", 0.3116, 0.646, 0.5989], ["H", "2i", 0.3833, 0.8675, 0.7049], ["H", "2i", 0.3972, 0.0706, 0.4496], ["H", "2i", 0.4188, 0.58, 0.1574], ["H", "2i", 0.4864, 0.7108, 0.7501], ["H", "2i", 0.4728, 0.9358, 0.9184], ["O", "2i", 0.4282, 0.7011, 0.3298], ["O", "2i", 0.4958, 0.9099, 0.2973], ["Br", "2i", 0.1139, 0.4137, 0.1614], ["Br", "2i", 0.1693, 0.7843, 0.0224]], "relaxed_in": "r²SCAN+rVV10", "starting_structure": "a measured one from the Crystallography Open Database"}, "values": {"mean_charges_e": {"C": 0.09, "H": 0.05, "O": -1.13, "Br": -0.1}, "charges_of_unlike_sites_e": {"C1": 0.02, "C2": -0.1, "C3": 0.01, "C4": -0.11, "C5": -0.02, "C6": 0.02, "C7": -0.02, "C8": 0.01, "C9": 0.01, "C10": 0.01, "C11": -0.04, "C12": 0.02, "C13": 0.48, "C14": -0.03, "C15": 0.0, "C16": 0.02, "C17": 0.49, "C18": -0.01, "C19": 0.02, "C20": 0.93, "H1": 0.06, "H2": 0.08, "H3": 0.06, "H4": 0.07, "H5": 0.02, "H6": 0.08, "H7": 0.03, "H8": 0.08, "H9": 0.03, "H10": 0.01, "H11": 0.02, "H12": 0.08, "H13": 0.02, "H14": 0.09}, "mean_basin_volumes_Å3": {"C": 10.0, "H": 6.7, "O": 14.3, "Br": 35.2}}, "ground_state": {"method": "r²SCAN+rVV10", "program": "our DFT code", "energy_above_hull_meV_per_atom": 231, "magnetic_order": "none"}, "notes_on_the_results": {"notes": ["The basins leave out 3% of the cell, where the density is under 0.001 electrons per bohr³.", "The remaining notes are on the crystal's structure and ground state.", "Its volume ends 5% smaller than in the measured structure from which it began. The calculation leaves out thermal and zero-point expansion."]}, "run_times": {"this_property": ["Our DFT code, r²SCAN+rVV10 single point with Bader charges (76 atoms, 54 k-points): 35 s on 16 vCPUs (AMD EPYC)."]}}